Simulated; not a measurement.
{"formula": "Rb2K3TlF6", "space_group": "C2/m", "property": "spin–orbit splittings at the band edges", "method": {"name": "r²SCAN with spin–orbit coupling", "program": "dft", "known_error": "In our tests on 11 semiconductors with no atom heavier than tellurium, r²SCAN's split-off energies were typically 5% under the measured ones (in Carrier and Wei, arXiv:cond-mat/0403409), while its gaps are usually too narrow, and its spin splittings have had only one test against measurement (Sakano et al., arXiv:1205.3005)."}, "notes": ["The bands, and so the gap, were made self-consistent with spin–orbit coupling, with no atom moved.", "The crystal has an inversion, which with time reversal keeps every level twofold, so no band's spins are split.", "Coordinates of k are in the reciprocal axes of the conventional cell.", "The remaining notes are on the crystal's structure and ground state.", "Without spin–orbit coupling, the gap in r²SCAN of a halide of Tl or Pb is typically about 10% too narrow.", "With spin–orbit coupling a gap in r²SCAN is usually too narrow, so it needn't be nearer the real one than the gap without."], "values": {"r²SCAN_gap_without_the_coupling_eV": 4.56, "r²SCAN_gap_with_the_coupling_eV": 4.28, "valence_top_at": "zone-boundary point k = (0.5, 0.5, −0.5)", "conduction_bottom_at": "zone-boundary point k = (0.5, 0.5, 0)", "valence_spin_splitting_meV": 0, "valence_spin_splitting_coefficient_α_eV_Å": 0, "conduction_spin_splitting_meV": 0, "conduction_spin_splitting_coefficient_α_eV_Å": 0}, "structure": {"cell": {"a": 16.856, "b": 3.854, "c": 7.754, "beta": 103.48}, "sites": [["Rb", "4i", 0.3336, 0, 0.1679], ["K", "2a", 0, 0, 0], ["K", "4i", 0.3341, 0, 0.6664], ["Tl", "2c", 0, 0, 0.5], ["F", "4i", 0.1631, 0, 0.0917], ["F", "4i", 0.1691, 0, 0.5738], ["F", "4i", 0.4967, 0, 0.7578]], "relaxed_in": "r²SCAN", "starting_structure": "a calculated one from the Alexandria database"}, "ground_state": {"method": "r²SCAN", "program": "dft", "energy_above_hull_meV_per_atom": 12, "magnetic_order": "none"}, "notes_on_the_results": {"notes": ["Without the coupling, the conduction edge at the zone-boundary point k = (0.5, 0.5, 0) has three levels within 2.12 eV. With it, the second pair of levels there lies 1.72 eV higher than the first, and the third 2.50 eV higher. The closest fit to one threefold level has a split-off energy of 1.13 eV. That doesn't count as a value, since levels so far apart may be unrelated, and fit by chance.", "Without the coupling, the valence edge isn't a threefold level that lies clear of the other bands, so it gets no split-off energy."]}, "run_times": {"this_property": ["r²SCAN+SOC single point with band energies (12 atoms, 36 k-points, with a search for the band edges over many further k-points): 11 s on 16 vCPUs (Intel Xeon)."]}}